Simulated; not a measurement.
{"formula": "YAu4Sb", "space_group": "F-43m", "property": "relaxed structure and formation energy", "method": {"name": "r²SCAN", "program": "our DFT code", "known_error": "On alloys and other crystals with few anions or none in our tests, it missed measured formation enthalpies by 0.05 eV per atom and volumes by 1.5% on average. Its competing phases and elements may have used any of our builds. Put on one zero, their energies agreed within 0.13 meV per atom in nine of ten, but about one magnetic run in fifty ended in another state."}, "notes": ["A learned potential took the relaxation's first steps, and DFT finished it. No distortion of lower symmetry was looked for, except any that an order of spins or orbitals brings, so the crystal may be unstable against one.", "The values with spin–orbit coupling rest on a further run, with no atom moved. All the others leave it out. In our tests on six compounds, our DFT code and VASP differed by 0.01 eV per atom on average in the coupling's effect on the formation energy.", "The hull is built from a list of measured and predicted phases of these elements, in the same method. Most of those were relaxed by a learned potential and then loosely by DFT, which in a few left the potential's cell as it was.", "In our tests the cohesive energies of 22 transition metals missed by 0.4 eV per atom on average, and a compound carries its elements' errors in proportion.", "The states at the Fermi level are averaged over about 0.1 eV.", "The formation energy is relative to hcp Y (ferromagnetic in r²SCAN, unlike the real metal; the moments lower that metal by about 40 meV per Y atom), fcc Au and rhombohedral Sb.", "Our list of phases has no other structure of this formula, so none was compared."], "structure": {"cell": {"a": 7.93}, "sites": [["Y", "4a", 0, 0, 0], ["Au", "16e", 0.6251, 0.6251, 0.6251], ["Sb", "4c", 0.25, 0.25, 0.25]], "relaxed_in": "r²SCAN", "before_relaxation": {"source": "a calculated one from the Alexandria database", "space_group": "F-43m", "cell": {"a": 8}, "sites": [["Y", "4a", 0, 0, 0], ["Au", "16e", 0.6251, 0.6251, 0.6251], ["Sb", "4c", 0.25, 0.25, 0.25]]}}, "values": {"formation_energy_eV_per_atom": -0.412, "energy_above_hull_meV_per_atom": 121, "cohesive_energy_eV_per_atom": 3.8, "band_gap_eV": 0.0, "states_at_fermi_level_per_eV_per_atom": 0.14, "unenhanced_sommerfeld_coefficient_mJ_per_K2_per_mol_of_atoms": 0.33, "density_g_per_cm3": 13.3, "volume_Å3_per_atom": 20.78, "magnetic_order": "none", "formation_energy_with_spin_orbit_eV_per_atom": -0.423, "band_gap_with_spin_orbit_eV": 0.0, "states_at_fermi_level_with_spin_orbit_per_eV_per_atom": 0.18, "dimensions_of_bonding": 3, "is_polar": false, "nearest_neighbours_Å": {"Au–Au": 2.8, "Au–Sb": 3.29, "Y–Au": 3.29}, "neighbours": {"Y": "12 Au at 3.29 Å and 4 Sb at 3.43 Å", "Au": "6 Au (3 at 2.80 and 3 at 2.81 Å), 3 Y at 3.29 Å and 3 Sb at 3.29 Å [icosahedron]", "Sb": "12 Au at 3.29 Å and 4 Y at 3.43 Å"}, "lowest_mixture_of_other_formulas": [{"formula": "Y3Au9Sb", "space_group": "P6_3/m", "share_of_atoms": 0.722, "formation_energy_eV_per_atom": -0.724, "structure_is_from": "OQMD"}, {"formula": "AuSb2", "space_group": "Pa-3", "share_of_atoms": 0.167, "formation_energy_eV_per_atom": -0.059, "structure_is_from": "the Materials Project"}, {"formula": "Au", "share_of_atoms": 0.111}], "energy_above_that_mixture_meV_per_atom": 121}, "notes_on_the_results": {"notes": ["No lower state came from starting with parallel or opposed spins.", "It has no gap, as the valence and conduction bands overlap, by at least 0.25 eV.", "With spin–orbit coupling it has no gap, as the valence and conduction bands overlap by at least 0.29 eV. Without it there is none, as they overlap by at least 0.25 eV. The two overlaps come from different k-points, so a change in them needn't all be the coupling's."]}, "run_times": {"relaxation_and_ground_state": ["The learned potential PET-MAD, first guess at the structure, which DFT may not use (6 atoms): 10 s on 4 vCPUs (Intel Xeon).", "Our DFT code, r²SCAN single point, 9 runs: from 9 s (6 atoms, 432 k-points, light settings) to 56 s (12 atoms, 216 k-points, spin-polarised, light settings) on 4 vCPUs (Intel Xeon), summing to 2.6 min.", "Our DFT code, r²SCAN single point (12 atoms, 256 k-points, spin-polarised, light settings): 8 s on 16 vCPUs (AMD EPYC).", "Our DFT code, r²SCAN relaxation (6 atoms, 7×7×7 k-mesh, 4 steps): 12 s on 4 vCPUs (Intel Xeon).", "Our DFT code, r²SCAN single point with band energies, 4 runs (6 atoms, 7×7×7 k-mesh): from 11 s (bands at 15 k-points) to 40 s (bands at 199 k-points) on 4 vCPUs (Intel Xeon), summing to 83 s.", "Our DFT code, r²SCAN single point with density of states (6 atoms, 5×5×5 k-mesh, 10×10×10 k-mesh for the density of states): 15 s on 4 vCPUs (Intel Xeon).", "Our DFT code, r²SCAN+SOC single point with density of states (6 atoms, 5×5×5 k-mesh, 10×10×10 k-mesh for the density of states): 12 s on 16 vCPUs (Intel Xeon).", "Our DFT code, r²SCAN+SOC single point with band energies (6 atoms, 5×5×5 k-mesh, bands at 10 k-points): 20 s on 4 vCPUs (Intel Xeon).", "Together these used 25 vCPU-minutes."]}}